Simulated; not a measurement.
{"formula": "ZrP", "space_group": "P6_3/mmc", "property": "dilute substitutional solute", "of": {"solute": "As"}, "method": {"name": "r²SCAN supercell, relaxed in a fixed cell and corrected for its strain", "program": "dft", "known_error": "In pure non-magnetic metals, plain r²SCAN missed 22 measured heats of solution by 0.13 eV on average and up to 0.5, 32 changes of volume by 0.6 Å³ and up to 3.8, with transition metals' the worst, and 18 bindings with a vacancy by 0.07 eV and up to 0.2, and all three heats at saturation were 0.3 to 0.7 eV too high; no compound was checked."}, "notes": ["One atom of As took the place of one of P or Zr in a supercell of 56 atoms that repeats every 9.8 Å, and the atoms were relaxed in the fixed cell. Each of three unlike sites was calculated.", "An element's sites are numbered in the order in which the structure lists them."], "caution": "The crystal's structure or ground state is in some doubt; see the notes after the results.", "structure": {"cell": {"a": 3.71, "c": 12.558}, "sites": [["Zr", "4f", "1/3", "2/3", 0.616], ["P", "2a", 0, 0, 0], ["P", "2c", "1/3", "2/3", 0.25]], "relaxed_in": "r²SCAN", "starting_structure": "a calculated one from the Materials Project"}, "values": {"replaces": "P", "site": ["P", "2c", "1/3", "2/3", 0.25], "heat_of_solution_from_its_element_eV": -2.14, "chemical_potential_of_the_replaced_atom_for_that_heat_from_its_element_eV": -2.41, "heat_of_solution_at_saturation_eV": 0.04, "change_of_volume_Å3_per_solute_atom": 3.0, "strongest_binding_with_a_neighbouring_vacancy_that_is_not_rare_at_that_chemical_potential_eV": -0.02, "that_vacancy_is_of": "P"}, "ground_state": {"method": "r²SCAN", "program": "dft", "energy_above_hull_meV_per_atom": 0, "magnetic_order": "none"}, "notes_on_the_results": {"notes": ["Its heat of solution on P2 is −2.14 eV, counted from black As (space group Cmce, not its usual form), so dissolving it gives off heat. That is for the growth of the host that favours the solute most, with a chemical potential, counted from the element at 0 K, of −2.41 eV for P, in equilibrium with solid Zr₃P₂ (structure by analogy). The heat would be −1.70 eV on P1 and 1.44 eV on Zr, in the growth that favours each. So those differences needn't be site preferences. The As prefers the site of P2 to that of Zr by 5.85 eV where the host is grown poorest in P, and the site of P2 to that of Zr by 1.31 eV where it is poorest in Zr. At saturation the heat on P2 is 0.04 eV, with chemical potentials, counted from the elements at 0 K, of −2.18 eV for As and −2.41 eV for P, in equilibrium with solid Zr₂AsP (structure by analogy). That heat depends on how stable solid Zr₂AsP really is, for which only a predicted structure was used. The higher the heat at saturation, the less dissolves.", "With the As on P2, relaxing moves the nearest atoms: 6 Zr by 0.04 Å outwards. The As stays on the site, and as nearest neighbours has 6 Zr at 2.76 Å. By the cell's stress and the host's bulk modulus, each atom of As would swell the crystal by 3.0 Å³, or 16% of a mean atom's volume. This state has no moments, and no run started with one on the solute.", "On P1 the As would change the volume by +3.9 Å³, and has 6 Zr at 2.65 Å. On Zr it would change the volume by +2.6 Å³, ends 0.62 Å off the site, and has 3 P at 2.43 Å and 1 Zr at 2.84 Å.", "Its binding energy with a vacancy of P2 at 3.71 Å is −0.02 eV, which is too little to tell from none. There the As, which is on P2, moves 0.03 Å towards the empty site. With other neighbours it is 0.10 eV for Zr at 2.72 Å and −0.03 eV for P1 at 3.80 Å. Each is counted from the solute and the vacancy in cells of their own, with every cell corrected for its strain. A lone vacancy takes 1.52 eV on P2, 1.76 eV on P1 and 3.19 eV on Zr, in the growth for which the heat of solution is given. A kind that takes over 0.3 eV more than the cheapest is rare, and its binding doesn't count.", "No site between the atoms was calculated. Each cell was relaxed again after the As, or a lone vacancy's neighbour, had been pushed 0.3 Å off its place, so that no symmetry could hold it. That gained no more than 0.02 eV. A lower form may still have been missed. Zero-point motion and the entropy of vibrations are left out.", "The remaining notes are on the crystal's structure and ground state.", "Learned potentials relaxed some other structures of this formula and put them higher, and DFT didn't calculate them, so one may still be lower."]}, "run_times": {"this_property": ["Choice of a supercell: 2 s on 16 vCPUs (AMD EPYC).", "r²SCAN single point, 3 runs (8 atoms, 1,260 k-points): 18 to 19 s each on 4 vCPUs (AMD EPYC), summing to 55 s.", "r²SCAN single point, 18 runs: from 34 s (56 atoms, 3×3×3 k-mesh, spin-polarised) to 4.1 min (55 atoms, 180 k-points) on 16 vCPUs (AMD EPYC), summing to 26 min.", "r²SCAN relaxation in a fixed cell, 27 runs (3×3×3 k-mesh): from 16 s (56 atoms, 4 steps) to 68 s (56 atoms, 5 steps) on 16 vCPUs (AMD EPYC), summing to 20 min.", "Together these used 12 vCPU-hours.", "Its runs, timed or not, include those on the perfect crystal, but not any shared ones behind its elements' energies and its competing phases."]}}